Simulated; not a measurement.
{"formula": "CuAlGeS4", "space_group": "I-4", "property": "point defect", "of": {"defect": "Al on Cu's site"}, "method": {"name": "HSE06 supercell at one k-point, with the atoms held where r²SCAN left them after a search in PBEsol, and corrected for its size", "program": "VASP 6.6.1, with our DFT code for the band gap and the permittivities, and pydefect 0.10.1 for the correction"}, "notes": ["Charges from +2 to −4 were calculated, in a supercell of 56 atoms whose images lie 10.7 Å apart. There, at one mean-value k-point, away from Γ, VASP relaxed 27 defect structures with PBEsol, and then, with r²SCAN, the best at each charge that the defect held. A relaxation stops, often at its first step in the second functional, once it is predicted to gain under 4 meV more in the first or 8 meV in the second, and that gain is counted. One that runs out of steps may have up to 50 meV left. The size correction (after Kumagai and Oba) uses a static permittivity of 7.8 to 9.2 by axis.", "This Al has its usual valence at a charge of +2, so at −2 the last electrons may be trapped on the host's atoms beside it. Only the nearest neighbours are listed, so longer bonds may be left out.", "The remaining notes are on the crystal's structure and ground state.", "r²SCAN puts Cu's and Ag's filled d levels too high, so such a compound's gap is typically 0.6 to 1.1 eV too narrow, and can close."], "caution": "Some of these results are doubtful; see the notes after them.", "structure": {"cell": {"a": 5.338, "c": 10.031}, "sites": [["Cu", "2a", 0, 0, 0], ["Al", "2b", 0, 0, 0.5], ["Ge", "2c", 0, 0.5, 0.25], ["S", "8g", 0.2452, 0.2498, 0.3719]], "relaxed_in": "r²SCAN", "starting_structure": "a calculated one, made by putting other elements into a structure from the Materials Project or the Crystallography Open Database and relaxing it with the learned potential PET-OMat"}, "values": {"host_band_gap_eV": 2.97, "stable_charges": [2, 0, -1, -2], "further_charges_may_be_stable": true, "transition_levels": [{"charges": "+2/0", "above_valence_band_eV": 1.89, "below_conduction_band_eV": 1.08}, {"charges": "0/-1", "above_valence_band_eV": 2.42, "below_conduction_band_eV": 0.55}, {"charges": "-1/-2", "above_valence_band_eV": 2.76, "below_conduction_band_eV": 0.21}]}, "ground_state": {"method": "r²SCAN", "program": "our DFT code", "energy_above_hull_meV_per_atom": 0, "magnetic_order": "none"}, "notes_on_the_results": {"notes": ["VASP then ran HSE06 on eight of the defect's structures and on the perfect cell, with the atoms held. Those are the states that were stable in r²SCAN or might become so, and the hybrid hasn't tested any other charge. The valence-band top is the perfect cell's highest level, moved by r²SCAN's step from its k-point to the true top, and the gap of 3.0 eV is HSE06's by our DFT code.", "As the Fermi level rises through the gap, the defect's charge goes from +2 to 0, then −1, then −2. (+2/0) lies 1.89 eV above the valence-band top and 1.08 eV below the conduction-band bottom. It takes more than one electron at once, but there the charge +1 lies 0.04 eV higher, so near that a negative U isn't shown. (0/−1) lies 2.42 eV above the valence-band top and 0.55 eV below the conduction-band bottom. (−1/−2) lies 2.76 eV above the valence-band top and 0.21 eV below the conduction-band bottom.", "Counting from the valence-band top, the study from r²SCAN's energies, in the same gap, has (+2/+1) at 1.70 eV; (+1/0) unsettled at 2.01 eV; (0/−1) at 2.33 eV; (−1/−2) at 2.72 eV. That study's energy at a charge of +1 isn't plain r²SCAN's, whose self-interaction tends to spread a carrier. The trapped electron's energy is taken from its orbital, as calculated in the same structure without that carrier. Not all of that study's levels are settled.", "At a charge of +2, it has 4 S at 2.28 Å, where Cu had 4 S at 2.30 Å. At a charge of 0, it has 4 S at 2.19 to 2.31 Å, where Cu had 4 S at 2.30 Å. At a charge of −1, with one unpaired electron and 75% of the atoms' spin on one Ge and three S, it has 4 S at 2.20 to 2.34 Å, where Cu had 4 S at 2.30 Å. At a charge of −2, it has 4 S at 2.20 to 2.34 Å, where Cu had 4 S at 2.30 Å.", "With self-interaction taken out, the study in r²SCAN traps an electron 1.27 eV from the conduction-band bottom, at a charge of +1. Methods can differ by half an eV or more on such a carrier, even on one structure.", "At a charge of −2 and −4 at least one starting structure didn't settle, or rearranged the whole cell, and is left out. That near the conduction-band bottom, and at so high a charge, (−1/−2) may not lie in the gap at all, given the error of the correction for the cell's size.", "In the study in r²SCAN, the last electron at a charge of −2 is bound hardly more deeply, if at all, than one that traps itself in the perfect crystal, which gains perhaps 0.16 eV with its self-interaction avoided. So it may belong or pass to the host, and that charge may not be stable. HSE06 often makes so wide a gap too narrow, by a few tenths of an eV or, in the widest, by over 2 eV, so levels may lie further from one edge or both than is given, and one just inside the true gap may be missed."], "on_the_method": {"known_error": "This sort of defect wasn't checked systematically, but donors' levels deeper than 0.1 eV were 0.3 eV from measured ones on average, and anion vacancies' 0.5 eV."}}, "run_times": {"this_property": ["Our DFT code, r²SCAN single point (7 atoms, 75 k-points): 5 s on 4 vCPUs (AMD EPYC).", "Our DFT code, HSE06 single point with band energies (7 atoms, 75 k-points, bands at 5 k-points): 46 s on 16 vCPUs (AMD EPYC).", "Our DFT code, r²SCAN single point with band energies (7 atoms, 128 k-points, bands at 4 k-points): 8 s on 4 vCPUs (Intel Xeon).", "Our DFT code, r²SCAN DFPT Γ-point phonons, permittivity and Born charges with their ground state (7 atoms, 5×5×5 k-mesh, further k-points of its own for the field's response): 20 s on 16 vCPUs (AMD EPYC).", "pydefect, finite-size charge corrections, 39 runs: 1 to 3 s each on 4 vCPUs (AMD EPYC), summing to 91 s.", "Its runs, timed or not, include those on the perfect crystal, and the semilocal search for the defect's structures."]}}